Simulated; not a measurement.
{"material": "amorphous Si₅₉B₃₁Ti₁₀ oxide", "nominal_atomic_percent": {"B": 10.9, "O": 64.85, "Si": 20.74, "Ti": 3.51}, "how_its_cells_were_made": "The learned potential PET-MAD-S 1.6 cooled 6 melts of about 100 atoms (starting temperature 4200 to 4500 K) at 120 K/ps, with its pressure corrected to DFT's, to 45% of their starting temperature, and then to 300 K in a few ps. VASP, in r²SCAN+rVV10 without spin, then relaxed each glass's atoms and volume at 0 K. Springs kept the hot anions from pairing. So fast a quench leaves more disorder than a real glass has, and the composition may really crystallise or unmix.", "caution": "Some of these results are doubtful; see the notes after them.", "cell": "Number 3 of 6. One cell's values scatter about the glass's.", "atoms_in_the_cell": {"B": 10, "O": 65, "Si": 21, "Ti": 4}, "structure": {"method": "A learned potential's quench, last relaxed in r²SCAN+rVV10 by our DFT code.", "cubic_cell_side_angstrom": 11.447, "positions_angstrom": {"B": [[0.48, 0.89, 9.56], [0.32, 8.49, 4.92], [3.3, 2.21, 1.64], [5.59, 6.34, 0.39], [2.57, 8.45, 4.61], [1.13, 7.53, 0.45], [0.85, 0.04, 0.35], [9.12, 9.46, 11.08], [5.02, 2.88, 9.15], [1.87, 7.53, 9.59]], "O": [[9.71, 5.41, 2.78], [5.52, 8.01, 8.67], [4.13, 3.87, 4.8], [1.49, 10.51, 1.07], [4.58, 7.23, 2.56], [10.09, 7.22, 8.32], [0.11, 7.51, 1.37], [10.17, 3.69, 4.74], [4.76, 5.25, 0.49], [3.38, 4.96, 7.05], [8.53, 9.95, 5.13], [10.2, 9.58, 7.26], [0.7, 2.17, 9.93], [3.03, 8.26, 9.71], [5.12, 7.47, 11.2], [5.6, 3.4, 10.2], [3.74, 9.6, 1.83], [0.56, 1.33, 3.69], [11.06, 9.65, 4.83], [9.87, 9.41, 9.93], [2.44, 7.42, 0.85], [1.44, 3.92, 4.65], [2.1, 4.22, 9.34], [10.89, 4.34, 9.08], [7.7, 10.45, 2.66], [3.75, 2.75, 0.46], [9.13, 8.35, 2.99], [0.2, 2.56, 6.56], [8.71, 4.67, 7.34], [4.48, 2.42, 8.16], [6.91, 6.26, 0.74], [0.71, 11.33, 10.45], [6.17, 3.24, 1.33], [1.22, 0.17, 6.01], [8.35, 8.41, 0.03], [0.88, 7.57, 10.55], [0.32, 4.3, 0.0], [2.26, 10.78, 3.64], [0.43, 1.16, 0.99], [7.57, 6.6, 9.68], [9.89, 0.48, 2.54], [1.56, 8.51, 5.52], [2.9, 3.08, 2.6], [7.96, 8.81, 8.31], [4.96, 6.23, 5.32], [11.26, 7.35, 4.34], [8.09, 3.31, 3.06], [2.9, 1.64, 4.78], [8.7, 3.49, 0.46], [7.16, 6.7, 7.02], [6.76, 8.41, 4.11], [0.04, 0.57, 8.32], [10.69, 3.07, 2.17], [3.32, 0.85, 1.76], [4.12, 5.91, 9.33], [7.73, 1.22, 1.32], [9.46, 6.01, 0.17], [8.01, 5.23, 4.89], [1.75, 6.64, 8.54], [2.23, 8.05, 3.33], [11.42, 5.19, 6.46], [6.09, 4.35, 6.59], [10.11, 0.43, 6.07], [3.87, 8.71, 4.91], [9.15, 10.6, 0.39]], "Si": [[2.72, 10.83, 2.08], [11.1, 1.54, 2.36], [2.82, 5.4, 8.5], [4.44, 7.45, 9.73], [2.81, 3.15, 4.22], [3.27, 8.05, 2.08], [8.62, 11.38, 1.71], [5.05, 3.69, 0.29], [0.67, 3.77, 9.96], [8.99, 4.37, 3.89], [1.72, 0.57, 4.54], [7.7, 2.81, 1.56], [9.57, 8.75, 8.48], [0.03, 0.97, 6.77], [8.12, 6.81, 11.22], [0.11, 3.84, 5.57], [4.62, 4.8, 6.01], [7.04, 7.5, 8.42], [8.03, 9.3, 3.74], [9.94, 10.28, 5.83], [7.47, 5.21, 6.44]], "Ti": [[10.18, 4.42, 0.93], [10.28, 5.46, 7.85], [5.16, 7.63, 4.25], [10.43, 7.17, 2.76]]}}, "density": {"method": "The volume that VASP's r²SCAN+rVV10 gave after the learned potential's quench.", "known_error": "It was 4% from the measured density (root mean square) in 45 oxide glasses and dense films.", "g_per_cm3": 2.14}, "thermal_conductivity": {"method": "Calculated by the harmonic theory of Allen and Feldman, in r²SCAN+rVV10 without spin, by our plane-wave PAW DFT code. That relaxed the cell's atoms again at its volume, to 0.003 eV/Å, and found its force constants by perturbation theory, at 500 eV and Γ. They were interpolated to 4×4×4 wavevectors, with the long-ranged forces of the Born charges. A mode's diffusivity sums its couplings to the others by the heat flux, and we gave that sum's delta function a Gaussian's standard deviation of 1.6 meV, which is four spacings of the lower half of the modes. The modes have Bose–Einstein statistics, and the structure is frozen at every temperature. Anharmonicity, the long free paths of sound waves, any electrons' heat and a film's interfaces are left out.", "known_error": "It usually reads low, and it failed its check on films. For about 55 bulk oxide glasses at room temperature, it gave a median 0.8 of the measured value, and 0.65 to 1.1 for eight in ten. About a quarter of those were measured as diffusivities, which we multiplied by our own heat capacities. For 19 oxide and nitride films the median was 0.8 too, but that range was 0.5 to 1.6, and it predicted the changes between one laboratory's films no better than assuming none. In–Zn and In–Ga–Zn oxides read 0.45 to 0.75, and no oxide of Hf or Zr could be checked. Other temperatures are nearly unchecked, and the cold values can be much lower still, as Si₃N₄'s was at 100 K.", "at_300_k_w_per_m_k": 0.694, "along_x_y_and_z_at_300_k_w_per_m_k": [0.667, 0.629, 0.785], "by_temperature_w_per_m_k": {"100 K": 0.354, "150 K": 0.483, "200 K": 0.574, "250 K": 0.642, "300 K": 0.694, "400 K": 0.767, "500 K": 0.816, "600 K": 0.848}}, "dielectric_response": {"method": "Perturbation theory in r²SCAN+rVV10 by our DFT code, on a shifted 2×2×2 mesh, with the ions' part from the harmonic modes at Γ. One soft mode can dominate that part in a cell.", "known_error": "These weren't themselves checked against measurements. In 356 oxide cells both constants were a median 2% above those of a method in VASP, whose static constant erred by about 25% against measured oxides. That one was 1.6 to 1.8 times too high for five of nine films with much La or Zr, and only 0.4 to 0.6 of the four highest measured constants, those of Nb₂O₅, SrTa₂O₆, LaLuO₃ and a bismuth borate.", "electronic_dielectric_constant": 2.27, "static_dielectric_constant": 4.16, "mean_born_charges_e": {"B": 2.23, "O": -1.64, "Si": 3.33, "Ti": 3.67}}, "notes_on_the_results": {"caution": ["In this cell, as last relaxed in r²SCAN+rVV10 by our DFT code, boron has only two neighbours within 2 Å at 1 of 10 sites. The learned potential's fast quench often leaves such atoms, which a real glass needn't have. In r²SCAN+rVV10, cells with them typically have a harmonic mode at 1,800 to 2,100 cm⁻¹, which cells without them lack."]}, "run_times": ["r²SCAN+rVV10 relaxation, perturbation theory with a field and Allen–Feldman sums in our DFT code (100 atoms): 684 s on 16 vCPUs (AMD EPYC)."]}